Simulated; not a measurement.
{"formula": "K5Pr4Si4O16F", "space_group": "I-4", "property": "Pockels effect", "method": {"name": "r²SCAN perturbation theory for χ⁽²⁾, the Raman tensors, the Born charges and the vibrations at Γ, in a clamped cell at 0 K and at low optical frequency", "program": "Our DFT code, with our own scripts for combining those by Veithen, Gonze and Ghosez's formula", "known_error": "In our tests on ten bulk crystals with gaps over 1.5 eV in r²SCAN, a main entry was typically 16% from the measured one and 0.6 to 1.3 times it, but three or four times off against films of AlN and GaN, and other entries were rougher."}, "notes": ["r is in Voigt's notation, with x, y and z along a, b and c. Symmetry gives the entries that aren't listed, and all change sign in the inverted crystal.", "Each largest value is over all polarisations of the light and directions of the field. The field's sense, which isn't given, is the one that makes r positive, and its parts' signs follow that.", "A field E changes the refractive index n by −n³rE/2.", "The tests that give the known error had no compound of Pr.", "The remaining notes are on the crystal's structure and ground state.", "Pr is calculated as trivalent, with its 4f electrons held in the core, so their moment and levels are left out. Its PAW file is pslibrary's, regenerated with an added f projector that was set by agreement with VASP.", "Pr's filled 4f level can really lie above the anions' bands, and narrow the gap greatly.", "The gap in r²SCAN is usually too narrow, unless a real 4f level lies inside it."], "structure": {"cell": {"a": 12.409, "c": 5.521}, "sites": [["K", "2a", 0, 0, 0], ["K", "8g", 0.0924, 0.3975, 0.5003], ["Pr", "8g", 0.1177, 0.8156, 0.4827], ["Si", "8g", 0.1042, 0.2453, 0.991], ["O", "8g", 0.0357, 0.2057, 0.7539], ["O", "8g", 0.0507, 0.1973, 0.2389], ["O", "8g", 0.116, 0.3764, 0.0046], ["O", "8g", 0.1997, 0.7737, 0.0538], ["F", "2b", 0, 0, 0.5]], "relaxed_in": "r²SCAN", "starting_structure": "a calculated one from the Materials Project"}, "values": {"largest_r_pm_per_V": 0.17, "largest_n3r_pm_per_V": 0.95, "largest_n3r_over_the_permittivity_along_the_field_pm_per_V": 0.1, "of_the_largest_r": {"light_polarised": "at θ = 47° from z and φ = −10° from x", "field": "at θ = 74° from z and φ = 22° from x", "electrons_part_pm_per_V": 0.08, "ions_part_pm_per_V": 0.1, "clamped_permittivity_along_the_field": 9.79, "vibrations_that_give_most": [{"frequency_cm-1": 258, "part_pm_per_V": -0.11, "kinetic_energy": "85% on O"}]}, "r_pm_per_V": {"r51": 0.17, "r13": 0.08, "r41": 0.03, "r63": -0.03}, "electrons_parts_pm_per_V": {"r51": 0.07, "r13": 0.08, "r41": -0.02, "r63": -0.02}, "ions_parts_pm_per_V": {"r51": 0.09, "r13": 0.01, "r41": 0.05, "r63": -0.01}, "refractive_indices_for_light_polarised": {"across c": 1.755, "along c": 1.76}}, "ground_state": {"method": "r²SCAN", "program": "our DFT code", "energy_above_hull_meV_per_atom": 0, "magnetic_order_without_4f_moments": "none"}, "notes_on_the_results": {"notes": ["The electrons' response keeps r²SCAN's own gap, which is about 5.8 eV on its k-mesh, though a mesh can miss the band edges. The cell is clamped, as above its acoustic resonances, so the part that a piezoelectric strain adds is left out.", "The product n³r is largest for about the same light and field as r.", "The ratio of n³r to the clamped permittivity along the field is largest for about the same light and field as r."]}, "run_times": {"this_property": ["Our DFT code, r²SCAN DFPT Raman tensors and χ⁽²⁾ with their ground state (30 atoms, 3×3×3 k-mesh, 4×4×4 k-mesh for the field's response in a reduced basis): 11 min on 16 vCPUs (AMD EPYC).", "Our DFT code, r²SCAN DFPT Γ-point phonons, permittivity and Born charges with their ground state (30 atoms, 24 k-points): 18 min on 16 vCPUs (AMD EPYC).", "Together these used 7.6 vCPU-hours."]}}